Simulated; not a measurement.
{"property": "hyperfine couplings of a paramagnetic defect, as ESR and ENDOR would see them", "host": "4H-SiC", "formula": "SiC", "defect": "vanadium (V, which isn't a vacancy) on a site of Si next to an interstitial H", "symbol": "V_Si–H_i", "charge": 0, "spin_S": "1", "lies_on": "the quasi-cubic site of Si", "method": "Every coupling is calculated by DFT, and not measured, in the plane-wave PAW program VASP 6.6.1 (a patched build), with the tensors as in Szász, Hornos, Marsman and Gali (Phys. Rev. B 88, 075202). Each is under its method's name: the screened hybrid HSE06; DD-PBE0, an unscreened hybrid with a share of 1/ε∞ = 0.151 of exact exchange (with ε∞ from r²SCAN in our DFT code); the meta-GGA r²SCAN; or the GGA PBEsol. With less exact exchange a trapped carrier tends to spread further. The cell has 160 sites, on r²SCAN's lattice from our DFT code, with the Γ point alone, a cutoff of 400 eV and the PAW files C, H, Si_GW and V_pv. The starting structure and the spin came from an earlier search over sites, shapes and spins, in r²SCAN and HSE06 in our DFT code. HSE06 relaxed it at that spin, aiming at forces under 0.05 eV/Å. Each method was then made self-consistent at that one structure and spin, from HSE06's orbitals. To show the one k-point's error, which is probably smaller in the hybrids, PBEsol was also run on a 2×2×2 Monkhorst–Pack mesh. The contact term includes VASP's perturbative term for the core's polarisation at C and V, which VASP finds with a GGA's potential in every method. It leaves out the frozen core's polarisation at Si. No zero-field splitting is given, since this method can't give one for spins on heavier atoms or on separate anions. The calculation is scalar-relativistic, with no spin–orbit coupling, and so has no g shift and no orbital term. It has no vibrations either. Nuclear spins, moments and abundances are from EasySpin's table, after Stone (IAEA INDC(NDS)-0658 and 0650). For V the quadrupole moment is from Stone's later table (INDC(NDS)-0833).", "lab_check": "For transition-metal guests' own nuclei, the method missed its check against 28 measured couplings: HSE06's median error in a coupling's size was 39%, with 8 within 30%. DD-PBE0's was 39%, r²SCAN's 51% and PBEsol's 48%. Even the 16 d³ and d⁵ ions of V to Fe, which have little orbital moment, were all too small in size in HSE06, by 30 to 57%. The 5 d⁷ and d⁸ ions of Co, Ni and Cu, whose orbital term is left out, were all too large, by 15 to 216%. For nuclei other than transition-metal guests' own, the method passed its check against 73 measured couplings of 45 centres: HSE06's median error in a coupling's size was 7%, with 65 within 30%. DD-PBE0's was 7%, r²SCAN's 10% and PBEsol's 19%. HSE06's median error in 16 measured quadrupole couplings' sizes was 8%, and 58 of 71 centres had the point group of their source's model. Signs weren't checked, and many of the measured values were read from abstracts or from others' tables. Another 8 measured centres have no finished calculation.", "known_error": "In tests in HSE06 on a few centres, the largest coupling of the atom with the most spin changed by up to 7% in a cell twice as large (5 centres, in SiC, AlN, Si₃N₄ and HfO₂), by up to 3% with a higher cutoff and finer grids (9 centres), and by under 1% when relaxed further (10). In the first two of those tests, weaker couplings changed by up to 11% and 6%. All of those were at the Γ point. For five more centres in smaller cells of InGaZnO₄, In₂O₃ and ZnO, three of them at a mean-value point, the higher cutoff and finer grids changed none by over 4%. In narrower gaps the spin reaches further, and the errors are larger: for Se⁺ in Si, in PBEsol, 512 sites on a mesh changed the nearest Si's coupling by about 20%, and a weaker one by over a factor of two. Each PAW file was tested on a few small radicals or free ions, against all-electron X2C in PySCF in the same functional, with the coupling's operator by our own code. Each isotope below has VASP's error in a for the worst test with s-like spin, and for the worst with pure p or d spin, whose a comes from polarisation alone, where there was such a test. Those errors are percentages of the all-electron HSE06 value, and a positive one lies on the side away from zero. With p or d spin, much of r²SCAN's and PBEsol's difference from HSE06 in a is this error in the core's treatment, so b and the atoms' spins compare the functionals more fairly. The field gradients weren't tested in that way. Quadrupole couplings of B, Zn, Ga, Ge and In may be somewhat off. Searching 61 defects again, with three times the random moves, found a lower state at 7 of their 183 stable charges (4%).", "definitions": "Couplings are for H = S·A·I, with the state's whole spin S, and include the sign of the isotope's magnetic moment. The isotropic part a is the contact term. The axial part b is half of the dipolar principal value of largest size, so an axial tensor has a + 2b along its axis and a − b across it. At g = 2, 28.0 MHz splits a line by 1 mT. Vzz is the electric field gradient's principal value of largest size, and η is |Vxx − Vyy|/|Vzz|. In the methods other than HSE06, b and Vzz are from the principal values whose axes lie nearest to HSE06's. An atom's spin is the net spin, in electrons, of all the space that is nearer to it than to any other atom, so a vacancy's is shared among its neighbours. The parts by angular momentum are those within its PAW sphere, which misses much of a diffuse orbital and can take in some of a neighbour's. Places are in Å from the defect's middle. They and the axes are in the Cartesian frame of the primitive cell below. A small v is a vacancy.", "notes": ["Spin lies in the d shell of V. Except in high-spin d⁵ and octahedral d³, the missing orbital term can change its couplings by up to a factor of three, or even their sign."], "structure_in_HSE06": {"in_words": "One H lies between the sites, with 1 C at 1.11 Å. One V lies 0.53 Å from a 4-fold site of Si, with 1 H at 1.74 Å and 5 C at 1.97 to 2.54 Å. Those two atoms are 1.74 Å apart.", "atoms_as_element_x_y_z_spin": ["H 0.30 0.17 0.80 0.08", "V -0.30 -0.17 -0.80 1.78", "C -0.21 -0.12 1.74 0.01", "C -1.98 0.84 -0.97 -0.01", "C -0.26 -2.14 -0.97 -0.01", "C 1.43 0.83 -0.95 0.00", "Si 1.32 -1.06 2.31 0.00", "Si -0.26 1.68 2.31 0.00", "C -0.26 -0.15 -3.31 0.01"]}, "spin_on_all_atoms_by_element": {"HSE06": {"C": 0.04, "H": 0.08, "Si": 0.1, "V": 1.78}, "DD-PBE0": {"C": 0.07, "H": 0.09, "Si": 0.12, "V": 1.72}, "r²SCAN": {"C": 0.08, "H": 0.09, "Si": 0.13, "V": 1.71}, "PBEsol": {"C": 0.15, "H": 0.1, "Si": 0.18, "V": 1.57}, "PBEsol on the mesh": {"C": 0.15, "H": 0.1, "Si": 0.18, "V": 1.57}}, "isotopes": {"⁵¹V": {"I": "7/2", "γ/2π_MHz/T": 11.213, "Q_barn": -0.052, "natural_abundance_percent": 99.75, "tests_on_radicals": {"with pure d spin": {"all_electron_a_in_HSE06_MHz": -278, "VASP's_error_percent": {"HSE06": 1, "PBEsol": 5}}}}, "¹H": {"I": "1/2", "γ/2π_MHz/T": 42.577, "natural_abundance_percent": 99.9885, "tests_on_radicals": {"with s-like spin": {"all_electron_a_in_HSE06_MHz": 1440, "VASP's_error_percent": {"HSE06": 0, "r²SCAN": 1, "PBEsol": 0}}}}, "²⁹Si": {"I": "1/2", "γ/2π_MHz/T": -8.465, "natural_abundance_percent": 4.6832, "tests_on_radicals": {"with s-like spin": {"all_electron_a_in_HSE06_MHz": -416, "VASP's_error_percent": {"HSE06": 1, "r²SCAN": -5, "PBEsol": 2}}, "with pure p spin": {"all_electron_a_in_HSE06_MHz": -145, "VASP's_error_percent": {"HSE06": 3, "r²SCAN": -15, "PBEsol": 8}}, "VASP's_error_in_b_in_HSE06_percent": -1}}, "¹³C": {"I": "1/2", "γ/2π_MHz/T": 10.708, "natural_abundance_percent": 1.07, "tests_on_radicals": {"with s-like spin": {"all_electron_a_in_HSE06_MHz": 288, "VASP's_error_percent": {"HSE06": 1, "r²SCAN": 9, "PBEsol": 5}}, "with pure p spin": {"all_electron_a_in_HSE06_MHz": 83.2, "VASP's_error_percent": {"HSE06": 5, "r²SCAN": 40, "PBEsol": 19}}, "VASP's_error_in_b_in_HSE06_percent": 3}}}, "about_the_shells": "No symmetry was imposed on the runs. The approximate point group has those of the crystal's operations that keep the nearby atoms within 0.07 Å (0.2 Å in a flexible network, if its bonds match), and the main spins and their couplings within 15%, in HSE06 or on a mesh if one was run. Spins and tensors are averaged over it, since the supercell and its k-point often have less symmetry than the defect. Where they split like nuclei by more than that, the group found is too low. A shell is the nuclei of one element that lie about as far from the defect's middle and whose principal values match within about 5% of the largest, by symmetry or by chance. Its values are their mean, and its place, neighbours and axis are those of one of them. Only the defect's own atoms, those with the most spin and the most strongly coupled are given, and none that lies nearly as close to the defect's image in the next cell. The values are for one frozen structure, whose spin can be gathered on fewer atoms than ESR finds. A real centre that hops or tunnels between like distortions shows their average, and one on another of the host's sites may differ.", "approximate_point_group": "Cs", "shells": [{"nucleus": "⁵¹V", "count": 1, "role": "the defect's own and the one with the most spin in HSE06", "place_Å": "-0.30 -0.17 -0.80", "neighbours": "1 H at 1.74 Å and 5 C at 1.97 to 2.54 Å", "spin_on_each_atom": {"HSE06": 1.78, "DD-PBE0": 1.72, "r²SCAN": 1.709, "PBEsol": 1.575, "PBEsol on the mesh": 1.573}, "spin_in_its_sphere_in_HSE06": {"s": 0.014, "p": 0.005, "d": 1.762}, "isotropic_a_MHz": {"HSE06": -102, "DD-PBE0": -96.9, "PBEsol": -91.7, "PBEsol on the mesh": -92.1}, "core's_part_of_a_in_HSE06_MHz": -225, "axial_b_MHz": {"HSE06": 41.9, "DD-PBE0": 40.1, "r²SCAN": 37.2, "PBEsol": 35.7, "PBEsol on the mesh": 35.9}, "principal_values_in_HSE06_MHz": [-145, -142, -17.8], "axis_of_b_in_HSE06": "-0.04 -0.02 1.00", "quadrupole_coupling_eQVzz/h_MHz": {"HSE06": -5.88, "DD-PBE0": -6.5, "r²SCAN": -6.69, "PBEsol": -7.74, "PBEsol on the mesh": -7.71}, "η_in_HSE06": 0.44}, {"nucleus": "¹H", "count": 1, "role": "the defect's own", "place_Å": "0.30 0.17 0.80", "from_the_nearest_atom_with_the_most_spin_Å": 1.74, "neighbours": "1 C at 1.11 Å and 1 V at 1.74 Å", "spin_on_each_atom": {"HSE06": 0.082, "DD-PBE0": 0.087, "r²SCAN": 0.087, "PBEsol": 0.097, "PBEsol on the mesh": 0.098}, "spin_in_its_sphere_in_HSE06": {"s": -0.002, "p": 0.003}, "isotropic_a_MHz": {"HSE06": -6.12, "DD-PBE0": -4.76, "r²SCAN": -1.36, "PBEsol": -1.45, "PBEsol on the mesh": -1.69}, "axial_b_MHz": {"HSE06": 15.0, "DD-PBE0": 14.5, "r²SCAN": 14.4, "PBEsol": 13.3, "PBEsol on the mesh": 13.3}, "principal_values_in_HSE06_MHz": [23.8, -22.3, -19.9], "axis_of_b_in_HSE06": "0.32 0.18 0.93"}, {"nucleus": "²⁹Si", "count": 1, "place_Å": "1.34 0.78 -2.80", "from_the_nearest_atom_with_the_most_spin_Å": 2.76, "neighbours": "4 C at 1.85 to 1.93 Å", "spin_on_each_atom": {"HSE06": 0.015, "DD-PBE0": 0.018, "r²SCAN": 0.018, "PBEsol": 0.024, "PBEsol on the mesh": 0.024}, "spin_in_its_sphere_in_HSE06": {"s": 0.004, "p": 0.001, "d": 0.005}, "isotropic_a_MHz": {"HSE06": -19.7, "DD-PBE0": -20.8, "r²SCAN": -21.1, "PBEsol": -23.5, "PBEsol on the mesh": -21.8}, "axial_b_MHz": {"HSE06": -0.84, "DD-PBE0": -0.84, "r²SCAN": -0.86, "PBEsol": -0.82, "PBEsol on the mesh": -0.87}, "principal_values_in_HSE06_MHz": [-21.4, -19.2, -18.5], "axis_of_b_in_HSE06": "-0.04 -0.02 1.00"}, {"nucleus": "²⁹Si", "count": 2, "place_Å": "-0.26 -2.01 -2.81", "from_the_nearest_atom_with_the_most_spin_Å": 2.73, "neighbours": "4 C at 1.84 to 1.93 Å", "spin_on_each_atom": {"HSE06": 0.015, "DD-PBE0": 0.018, "r²SCAN": 0.017, "PBEsol": 0.024, "PBEsol on the mesh": 0.023}, "spin_in_its_sphere_in_HSE06": {"s": 0.004, "p": 0.002, "d": 0.004}, "isotropic_a_MHz": {"HSE06": -18.7, "DD-PBE0": -19.5, "r²SCAN": -19.7, "PBEsol": -21.7, "PBEsol on the mesh": -21.0}, "axial_b_MHz": {"HSE06": -0.91, "DD-PBE0": -0.89, "r²SCAN": -0.9, "PBEsol": -0.85, "PBEsol on the mesh": -0.86}, "principal_values_in_HSE06_MHz": [-20.5, -18.1, -17.4], "axis_of_b_in_HSE06": "0.02 0.00 1.00"}, {"nucleus": "¹³C", "count": 1, "place_Å": "1.43 0.83 -0.95", "from_the_nearest_atom_with_the_most_spin_Å": 2.0, "neighbours": "3 Si at 1.84 to 1.85 Å and 1 V at 2.00 Å", "spin_on_each_atom": {"HSE06": -0.002, "DD-PBE0": 0.003, "r²SCAN": 0.001, "PBEsol": 0.013, "PBEsol on the mesh": 0.012}, "spin_in_its_sphere_in_HSE06": {"s": -0.003, "p": -0.014}, "isotropic_a_MHz": {"HSE06": -10.9, "DD-PBE0": -10.2, "r²SCAN": -9.05, "PBEsol": -9.02, "PBEsol on the mesh": -9.18}, "core's_part_of_a_in_HSE06_MHz": 1.15, "axial_b_MHz": {"HSE06": 1.37, "DD-PBE0": 1.42, "r²SCAN": 1.53, "PBEsol": 1.56, "PBEsol on the mesh": 1.55}, "principal_values_in_HSE06_MHz": [-13.1, -11.5, -8.19], "axis_of_b_in_HSE06": "0.05 0.03 1.00"}, {"nucleus": "¹³C", "count": 2, "place_Å": "-0.26 -2.14 -0.97", "from_the_nearest_atom_with_the_most_spin_Å": 1.97, "neighbours": "3 Si at 1.84 Å and 1 V at 1.97 Å", "spin_on_each_atom": {"HSE06": -0.005, "DD-PBE0": 0.001, "r²SCAN": -0.002, "PBEsol": 0.013, "PBEsol on the mesh": 0.014}, "spin_in_its_sphere_in_HSE06": {"s": -0.004, "p": -0.019}, "isotropic_a_MHz": {"HSE06": -11.0, "DD-PBE0": -10.2, "r²SCAN": -9.39, "PBEsol": -8.86, "PBEsol on the mesh": -8.8}, "core's_part_of_a_in_HSE06_MHz": 1.72, "axial_b_MHz": {"HSE06": 1.5, "DD-PBE0": 1.52, "r²SCAN": 1.66, "PBEsol": 1.6, "PBEsol on the mesh": 1.62}, "principal_values_in_HSE06_MHz": [-13.1, -11.9, -8.0], "axis_of_b_in_HSE06": "0.01 -0.24 0.97"}, {"nucleus": "²⁹Si", "count": 2, "place_Å": "1.29 -2.84 -0.27", "from_the_nearest_atom_with_the_most_spin_Å": 3.15, "neighbours": "4 C at 1.84 to 1.90 Å", "spin_on_each_atom": {"HSE06": 0.005, "DD-PBE0": 0.006, "r²SCAN": 0.007, "PBEsol": 0.009, "PBEsol on the mesh": 0.009}, "spin_in_its_sphere_in_HSE06": {"s": 0.002, "p": 0.002}, "isotropic_a_MHz": {"HSE06": -7.07, "DD-PBE0": -7.23, "r²SCAN": -8.38, "PBEsol": -7.43, "PBEsol on the mesh": -6.57}, "axial_b_MHz": {"HSE06": -0.58, "DD-PBE0": -0.57, "r²SCAN": -0.57, "PBEsol": -0.54, "PBEsol on the mesh": -0.55}, "principal_values_in_HSE06_MHz": [-8.23, -6.72, -6.27], "axis_of_b_in_HSE06": "0.78 -0.62 0.01"}, {"nucleus": "²⁹Si", "count": 2, "place_Å": "-1.81 -2.85 -0.28", "from_the_nearest_atom_with_the_most_spin_Å": 3.12, "neighbours": "4 C at 1.84 to 1.89 Å", "spin_on_each_atom": {"HSE06": 0.005, "DD-PBE0": 0.007, "r²SCAN": 0.007, "PBEsol": 0.01, "PBEsol on the mesh": 0.01}, "spin_in_its_sphere_in_HSE06": {"s": 0.001, "p": 0.002}, "isotropic_a_MHz": {"HSE06": -6.03, "DD-PBE0": -6.25, "r²SCAN": -7.58, "PBEsol": -6.61, "PBEsol on the mesh": -6.54}, "axial_b_MHz": {"HSE06": -0.61, "DD-PBE0": -0.61, "r²SCAN": -0.63, "PBEsol": -0.59, "PBEsol on the mesh": -0.56}, "principal_values_in_HSE06_MHz": [-7.25, -5.67, -5.17], "axis_of_b_in_HSE06": "0.77 0.63 -0.05"}], "agreement_between_methods": {"about": "Each is against HSE06. The overlap is 1 − Σ|s − s′|/Σ(|s| + |s′|) over all atoms, and is 1 where their spins are the same. The counts and the mean are over the shells above that have a principal value of 5 MHz or more in HSE06, and the mean is of the changes' sizes, in the principal value whose axis lies nearest to that of HSE06's largest.", "DD-PBE0": {"overlap_of_the_atoms'_spins": 0.97, "shells_with_the_same_sign_of_a": "8 of 8", "same_strongest_shell": true, "mean_change_in_the_largest_principal_value_percent": 4}, "r²SCAN": {"overlap_of_the_atoms'_spins": 0.97, "shells_with_the_same_sign_of_a": "8 of 8", "same_strongest_shell": true, "mean_change_in_the_largest_principal_value_percent": 17}, "PBEsol": {"overlap_of_the_atoms'_spins": 0.9, "shells_with_the_same_sign_of_a": "8 of 8", "same_strongest_shell": true, "mean_change_in_the_largest_principal_value_percent": 11}}, "host_crystal": {"space_group": "P6_3mc", "primitive_cell_Å": ["3.0779 0.0000 0.0000", "-1.5390 2.6655 0.0000", "0.0000 0.0000 10.0772"], "supercell_matrix": [[0, 4, 0], [2, -1, -1], [-5, -2, 0]], "nearest_image_Å": 12.3}, "run_times": ["a rough start in PBEsol or PBEsol+U, an HSE06 relaxation, and the couplings in HSE06 and then in the three other methods, and in PBEsol on a mesh, in VASP (161 atoms): 3,081 s on 16 vCPUs (Intel Xeon)."]}